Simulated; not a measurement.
{"formula": "Sr2ZnO3", "space_group": "Pnma", "property": "point defect", "of": {"defect": "La on Sr's site", "site": ["Sr", "4c", 0.0912, 0.25, 0.2175]}, "method": {"name": "HSE06 supercell at one k-point, with the atoms held where r²SCAN left them after a search in PBEsol, and corrected for its size", "program": "VASP 6.6.1, with our DFT code for the band gap and the permittivities, and pydefect 0.10.1 for the correction", "known_error": "Twenty donors' levels were 0.13 eV from measured ones on average, but the eight deeper than 0.1 eV were 0.3 off and the worst 1.2."}, "notes": ["Charges from +1 to −1 were calculated, in a supercell of 96 atoms whose images lie 10.0 Å apart. There, at one mean-value k-point, away from Γ, VASP relaxed eleven defect structures with PBEsol, and then, with r²SCAN, the best at each charge that the defect held. A relaxation stops, often at its first step in the second functional, once it is predicted to gain under 4 meV more in the first or 8 meV in the second, and that gain is counted. One that runs out of steps may have up to 50 meV left. The size correction (after Kumagai and Oba) uses a static permittivity of 12.6 to 13.7 by axis. Of two sites it is on the one that is lowest at a charge of +1, by 0.11 eV in PBEsol. Its other charges were started only there, and on another site its levels may differ.", "Only the nearest neighbours are listed, so longer bonds may be left out.", "The remaining notes are on the crystal's structure and ground state.", "The gap in r²SCAN is typically 20 to 30% too narrow, by our tests."], "caution": "Some of these results are doubtful; see the notes after them.", "values": {"host_band_gap_eV": 4.3, "stable_charges": [1, 0], "transition_levels": [{"charges": "+1/0", "above_valence_band_eV": 4.27, "below_conduction_band_eV": 0.03, "kind": "shallow donor"}]}, "structure": {"cell": {"a": 7.222, "b": 3.485, "c": 13.917}, "sites": [["Sr", "4c", 0.0912, 0.25, 0.2175], ["Sr", "4c", 0.2196, 0.25, 0.9514], ["Zn", "4c", 0.1121, 0.25, 0.6248], ["O", "4c", 0.0197, 0.25, 0.4], ["O", "4c", 0.1655, 0.25, 0.7667], ["O", "4c", 0.363, 0.25, 0.5711]], "relaxed_in": "r²SCAN", "starting_structure": "a guess, made by putting other elements into another crystal's structure, and relaxing or resizing it with learned potentials"}, "ground_state": {"method": "r²SCAN", "program": "our DFT code", "energy_above_hull_meV_per_atom": 6, "magnetic_order": "none"}, "notes_on_the_results": {"notes": ["VASP then ran HSE06 on two of the defect's structures and on the perfect cell, with the atoms held. Those are the states that were stable in r²SCAN or might become so, with any other spin that lay lowest in PBEsol but that neither of the two could hold, and the hybrid hasn't tested any other charge. The valence-band top is the perfect cell's highest level, moved by r²SCAN's step from its k-point to the true top, and the gap of 4.3 eV is HSE06's by our DFT code.", "As the Fermi level rises through the gap, the defect's charge goes from +1 to 0. (+1/0) is shallow: no deeper state of its electron was found, and a hydrogen-like model with a calculated band mass of 0.35 free-electron masses binds it by roughly 0.027 eV. No negative state was found to be stable in the gap.", "Counting from the valence-band top, the study from r²SCAN's energies, in the same gap, has (+1/0) shallow, about 0.027 eV from the conduction-band bottom by a hydrogen-like model.", "At a charge of +1, it has 7 O at 2.48 to 2.62 Å and 2 Zn at 3.08 Å, where Sr had 7 O at 2.55 to 2.70 Å and 2 Zn at 3.05 Å.", "In HSE06 some of the charge is in a band at a charge of 0, so that state is left out.", "Where La has a partly filled d or f shell, its levels are less sure, since its structures and spins come from semilocal functionals, and a hybrid too can misplace such a shell. At a charge of −1 the extra electrons spread widely from each of the search's usual starting structures that settled in PBEsol, whose conduction band lies too low. So four distorted starting structures were relaxed again at a k-point where that band lies 0.74 eV higher. None gave a settled structure with those electrons localised in the gap. A DX centre isn't ruled out.", "These further numbers aren't settled. A state at a charge of 0 isn't counted, since some of the charge is in a band. If it is counted, then by HSE06's own states, at +1 and 0, (+1/0) lies 0.27 eV inside the conduction band. The energy of so spread an electron depends on the cell. At its one k-point, the perfect crystal's lowest empty level lies 0.54 eV above the conduction-band bottom, and the electron gains up to 0.09 eV by exchange with itself.", "A shallow level's depth isn't the hybrid's own, since the model takes its mass and permittivity from the study in r²SCAN. HSE06 often makes so wide a gap too narrow, by a few tenths of an eV or, in the widest, by over 2 eV, so levels may lie further from one edge or both than is given, and one just inside the true gap may be missed."]}, "run_times": {"this_property": ["Our DFT code, r²SCAN single point (24 atoms, 30 k-points): 18 s on 4 vCPUs (AMD EPYC).", "Our DFT code, HSE06 single point (24 atoms, 24 k-points): 64 s on 16 vCPUs (AMD EPYC).", "Our DFT code, r²SCAN single point with band energies (24 atoms, 72 k-points, bands at 4 k-points): 26 s on 4 vCPUs (AMD EPYC).", "Our DFT code, r²SCAN DFPT Γ-point phonons, permittivity and Born charges with their ground state (24 atoms, 30 k-points, further k-points of its own for the field's response): 78 s on 16 vCPUs (AMD EPYC).", "pydefect, finite-size charge corrections, 17 runs: 2 to 6 s each on 4 vCPUs (AMD EPYC), summing to 56 s.", "Its runs, timed or not, include those on the perfect crystal, and the semilocal search for the defect's structures."]}}